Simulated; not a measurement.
{"material": "amorphous SiO₂/largely crystalline HfO₂ with an oxide layer of 75% B and 25% In", "family": "dipole layers between amorphous silica and largely crystalline hafnia", "design": {"dopant": "B", "codopant": "In", "share": 25}, "added_cations_1e14_per_cm2": {"B": 5.44, "In": 1.81}, "method": "Learned potentials made this structure. NEP89 quenched the two films, and PET-MAD relaxed them, and then, with every mass set to 25 u, melted the middle of the stack at 5000 K, held it at 3200 K for 4.5 ps, cooled it to 1400 K in 9 ps and then to 100 K, and relaxed it. r²SCAN at 500 eV (PAW, Γ point, dipole correction) then relaxed it for up to 12 steps, towards 0.12 eV/Å. Atoms tagged 0 stayed where the potentials put them, and those tagged 2 moved as one body. The undoped stacks' and crystalline oxides' values were calculated beforehand in the DFT code, with the same PAW files. A threshold shift is the vacuum step of a blank, which is the same stack with a layer of HfO₂, less this stack's.", "check_against_measurements": "This method missed its check: for six elements, differences between mean shifts were 0.32 V off, where 0.25 was allowed and predicting no change gives 0.44. That supports a large change's direction, and not its size. The other quantities are unchecked. No measured shift was compared for B. No measured shift was compared for In.", "limits": "There is no silicon channel, gate metal or fixed charge, and the layer was put at the interface by hand. The potentials have no explicit long-range electrostatics. PET-MAD's energies favour large dipoles more than r²SCAN's do, so it probably exaggerates differences between layers. The slab's free faces can set its gap. The melt's height is fixed by an assumed volume for each oxide, which the added thickness mostly repeats.", "note": "This is one small glass. Its step scatters from glass to glass by 0.6 to 1.2 V, depending on the layer, so only the mean of many is a prediction. A state's shares are as the DFT code divides it among the atoms, and another division would give other shares.", "zero_of_the_shifts": "The blank only adds HfO₂ to HfO₂, which should shift nothing, yet its vacuum step lies 0.26 ± 0.05 V from that of the stack with no layer, for an unknown cause. So the zero of these shifts is unsure by about that much, and those from the blank were mostly more negative than the measured ones. This layer's mean shift is negative from the blank and positive from the stack with no layer, so the calculation doesn't show which way it moves a threshold.", "threshold_shift_of_all_cells_V": {"mean": -0.153, "standard_error": 0.076, "cells": 126, "mean_from_the_stack_with_no_layer": 0.111}, "r2SCAN": {"vacuum_step_hafnia_less_silica_eV": -1.214, "slab_gap_eV": 3.529, "highest_filled_state_shares": {"O": 0.94, "Si": 0.0, "Hf": 0.02, "B": 0.03, "In": 0.01}, "lowest_empty_state_shares": {"O": 0.51, "Si": 0.0, "Hf": 0.09, "B": 0.02, "In": 0.37}, "threshold_shift_V": -0.476, "largest_force_left_eV_per_angstrom": 3.3, "dopants": {"B": {"effective_coordination_number": 3.27, "oxygen_bond_angstrom": 1.414, "share_of_its_oxygens_on_Si": 0.12, "share_of_its_oxygens_on_Hf": 0.65}, "In": {"effective_coordination_number": 5.09, "oxygen_bond_angstrom": 2.182, "share_of_its_oxygens_on_Si": 0.0, "share_of_its_oxygens_on_Hf": 0.8}}, "Si_O_Si_bridges": 46, "oxygens_on_one_Si": 4, "O_O_bonds": 0}, "structure_from_the_learned_potentials": {"cell_angstrom": [10.5, 10.5, 29.0], "elements": "O O O O O O O O O Si O O Si Si O Si Si Si O O O O O O O Si O O O O O Si O O O O O O O O O O Si Si Si O Si O O O Si O O O Si Si O O Si Si Si O Si O Si Si O O Si O Si Si O Hf O O O O O O O Hf Hf O O O Hf Hf O Hf O O O Hf Hf O Hf O O O Hf O O O O O O Hf O O O O Hf O O Hf O Hf Hf O O O O Hf O Hf O O O O O Hf O Hf Hf O Hf Hf O Hf O Hf O O B O O In O O In O O B O O B O B O O B O B", "tags": "10010001001010111010110111011000110111100011001000000010111011111011000022212112122111212112221111111212121121222111112212211211122222122122212211111111111111111111", "positions_angstrom": [[2.38, 2.658, 10.354], [7.977, 2.748, 7.001], [0.426, 9.484, 7.584], [2.589, 9.716, 12.327], [2.584, 2.646, 5.874], [4.185, 0.449, 6.335], [9.515, 9.741, 5.397], [1.628, 5.791, 10.006], [2.039, 4.202, 7.9], [7.746, 1.691, 8.197], [1.154, 10.391, 14.53], [6.371, 1.012, 7.74], [3.214, 1.886, 9.199], [0.568, 9.525, 5.957], [5.804, 4.5, 13.43], [5.088, 4.367, 9.338], [1.514, 5.914, 11.613], [9.56, 9.828, 8.371], [6.197, 10.378, 10.508], [1.297, 8.131, 5.46], [8.533, 6.168, 10.245], [3.864, 0.557, 9.839], [8.597, 4.931, 5.76], [8.564, 8.258, 11.869], [7.479, 2.115, 9.743], [2.357, 2.915, 11.968], [0.085, 3.268, 6.372], [7.981, 5.829, 12.735], [5.09, 4.329, 10.952], [8.351, 9.051, 7.616], [9.152, 0.88, 8.201], [5.559, 10.349, 6.993], [3.832, 2.848, 12.655], [0.008, 6.408, 11.99], [2.138, 6.81, 7.636], [10.465, 9.927, 12.459], [9.752, 9.466, 9.918], [6.364, 7.148, 14.33], [1.75, 4.412, 12.228], [9.245, 4.48, 8.344], [2.243, 1.184, 8.026], [7.773, 6.522, 7.711], [8.923, 6.666, 11.732], [3.513, 8.395, 12.11], [9.147, 3.828, 6.835], [1.614, 5.299, 5.577], [6.867, 5.637, 13.905], [8.038, 7.598, 5.374], [1.598, 0.23, 5.624], [6.657, 4.666, 8.971], [1.607, 3.85, 6.382], [4.051, 5.562, 8.894], [10.165, 6.702, 6.74], [6.602, 9.758, 5.853], [7.022, 1.187, 11.001], [1.216, 6.734, 6.3], [1.496, 1.676, 12.572], [4.22, 2.214, 19.457], [4.867, 9.795, 9.772], [2.69, 1.112, 6.457], [5.286, 3.459, 12.291], [2.604, 7.029, 12.122], [9.238, 9.664, 11.429], [4.246, 8.58, 10.655], [1.41, 0.105, 12.976], [8.066, 5.465, 8.891], [4.44, 2.939, 8.787], [8.331, 0.48, 11.646], [8.619, 6.443, 6.338], [5.19, 9.317, 8.225], [2.451, 5.576, 8.648], [8.099, 9.102, 6.004], [5.555, 3.912, 21.808], [4.086, 7.412, 23.196], [2.79, 2.165, 23.571], [4.358, 6.502, 16.5], [5.232, 9.162, 23.621], [6.875, 5.613, 19.905], [3.608, 0.581, 17.556], [8.085, 3.913, 21.618], [10.418, 4.974, 15.684], [6.672, 5.662, 22.099], [1.421, 2.165, 22.096], [1.691, 2.14, 20.018], [10.131, 2.611, 15.91], [4.388, 9.538, 19.798], [1.422, 9.164, 22.094], [0.028, 2.082, 18.301], [10.483, 2.162, 23.622], [5.08, 1.745, 17.641], [2.26, 5.479, 16.929], [2.791, 9.167, 23.568], [2.789, 5.668, 23.57], [4.085, 0.412, 23.198], [0.37, 5.368, 18.442], [3.748, 3.572, 17.197], [3.03, 3.863, 19.456], [6.133, 0.023, 18.375], [6.308, 1.323, 15.824], [9.345, 3.984, 18.003], [9.039, 6.396, 15.982], [2.836, 7.414, 21.611], [9.342, 9.042, 19.288], [5.23, 5.661, 23.621], [1.86, 9.045, 19.884], [8.04, 5.665, 23.575], [6.887, 2.159, 19.964], [9.774, 9.693, 14.814], [0.305, 3.914, 21.809], [1.072, 0.371, 18.275], [0.306, 7.414, 21.808], [10.484, 9.164, 23.621], [9.336, 7.413, 23.201], [9.412, 2.137, 19.909], [9.414, 5.81, 19.762], [8.002, 3.851, 19.517], [10.352, 7.048, 17.485], [3.572, 7.611, 19.589], [4.084, 3.911, 23.199], [8.086, 0.414, 21.617], [2.58, 7.628, 17.788], [8.042, 2.165, 23.576], [8.087, 7.412, 21.617], [2.834, 0.491, 19.43], [1.67, 5.603, 19.936], [6.673, 2.164, 22.101], [6.895, 9.138, 20.014], [7.692, 6.734, 17.512], [7.633, 5.021, 15.22], [2.835, 0.414, 21.612], [5.557, 0.414, 21.809], [9.338, 0.412, 23.2], [0.307, 0.414, 21.805], [1.421, 5.665, 22.095], [0.528, 8.899, 18.21], [5.232, 2.162, 23.626], [6.673, 9.163, 22.098], [7.959, 0.495, 19.442], [5.559, 7.412, 21.808], [9.335, 3.913, 23.203], [8.041, 9.166, 23.574], [8.136, 7.322, 19.447], [2.833, 3.914, 21.615], [10.483, 5.664, 23.624], [6.792, 0.19, 15.116], [5.441, 7.923, 18.65], [4.638, 8.358, 13.269], [8.014, 2.778, 16.294], [6.04, 9.548, 14.795], [4.156, 5.599, 19.282], [5.765, 5.765, 17.834], [9.34, 7.771, 14.667], [1.389, 3.621, 18.169], [5.7, 8.365, 14.144], [10.06, 9.562, 16.656], [8.644, 1.266, 17.701], [5.661, 9.296, 19.123], [6.637, 3.678, 17.744], [3.129, 6.565, 17.008], [1.828, 3.505, 15.64], [8.097, 0.276, 14.721], [2.624, 4.104, 16.596], [6.297, 2.188, 12.057], [0.44, 3.71, 15.682]]}, "structure_after_r2SCAN": {"cell_angstrom": [10.5, 10.5, 29.0], "elements": "O O O O O O O O O Si O O Si Si O Si Si Si O O O O O O O Si O O O O O Si O O O O O O O O O O Si Si Si O Si O O O Si O O O Si Si O O Si Si Si O Si O Si Si O O Si O Si Si O Hf O O O O O O O Hf Hf O O O Hf Hf O Hf O O O Hf Hf O Hf O O O Hf O O O O O O Hf O O O O Hf O O Hf O Hf Hf O O O O Hf O Hf O O O O O Hf O Hf Hf O Hf Hf O Hf O Hf O O B O O In O O In O O B O O B O B O O B O B", "tags": "10010001001010111010110111011000110111100011001000000010111011111011000022212112122111212112221111111212121121222111112212211211122222122122212211111111111111111111", "positions_angstrom": [[2.357, 2.546, 10.394], [7.977, 2.748, 7.001], [0.426, 9.484, 7.584], [2.619, 9.617, 12.199], [2.584, 2.646, 5.874], [4.185, 0.449, 6.335], [9.515, 9.741, 5.397], [1.616, 5.716, 10.0], [2.039, 4.202, 7.9], [7.746, 1.691, 8.197], [1.353, 9.967, 14.493], [6.371, 1.012, 7.74], [3.217, 1.849, 9.218], [0.568, 9.525, 5.957], [5.918, 4.294, 13.424], [5.084, 4.354, 9.346], [1.525, 5.802, 11.608], [9.56, 9.828, 8.371], [6.237, 10.273, 10.484], [1.297, 8.131, 5.46], [8.548, 6.157, 10.238], [3.91, 0.529, 9.827], [8.597, 4.931, 5.76], [8.593, 8.167, 11.94], [7.492, 2.05, 9.762], [2.349, 2.796, 12.005], [0.085, 3.268, 6.372], [8.075, 5.661, 12.726], [5.1, 4.264, 10.96], [8.351, 9.051, 7.616], [9.152, 0.88, 8.201], [5.559, 10.349, 6.993], [3.832, 2.791, 12.66], [0.045, 6.339, 11.99], [2.138, 6.81, 7.636], [10.536, 9.839, 12.398], [9.686, 9.426, 9.92], [6.286, 6.861, 14.229], [1.726, 4.298, 12.226], [9.245, 4.48, 8.344], [2.243, 1.184, 8.026], [7.773, 6.522, 7.711], [8.956, 6.577, 11.747], [3.525, 8.28, 12.031], [9.147, 3.828, 6.835], [1.614, 5.299, 5.577], [6.97, 5.432, 13.91], [8.038, 7.598, 5.374], [1.598, 0.23, 5.624], [6.657, 4.666, 8.971], [1.607, 3.85, 6.382], [4.051, 5.562, 8.894], [10.165, 6.702, 6.74], [6.602, 9.758, 5.853], [7.037, 1.087, 10.998], [1.216, 6.734, 6.3], [1.555, 1.538, 12.678], [4.597, 1.226, 19.808], [4.882, 9.745, 9.769], [2.69, 1.112, 6.457], [5.3, 3.35, 12.278], [2.64, 6.9, 12.086], [9.242, 9.583, 11.473], [4.266, 8.481, 10.582], [1.459, -0.069, 12.967], [8.066, 5.465, 8.891], [4.412, 2.931, 8.797], [8.31, 0.383, 11.712], [8.619, 6.443, 6.338], [5.19, 9.317, 8.225], [2.451, 5.576, 8.648], [8.099, 9.102, 6.004], [5.949, 2.871, 22.101], [4.479, 6.371, 23.488], [3.184, 1.124, 23.863], [4.648, 5.434, 16.798], [5.626, 8.121, 23.914], [7.267, 4.616, 20.192], [4.018, -0.436, 17.889], [8.478, 2.872, 21.911], [10.589, 4.088, 16.086], [7.066, 4.621, 22.392], [1.815, 1.124, 22.388], [2.066, 1.194, 20.311], [10.206, 1.722, 15.653], [4.803, 8.54, 20.113], [1.816, 8.123, 22.386], [0.481, 1.041, 18.854], [10.877, 1.121, 23.915], [5.374, 0.866, 17.943], [2.512, 4.47, 17.311], [3.184, 8.126, 23.861], [3.182, 4.627, 23.862], [4.479, -0.629, 23.491], [0.736, 4.334, 18.584], [4.029, 2.485, 17.484], [3.431, 2.896, 19.771], [6.535, -0.96, 18.668], [6.631, 0.563, 16.191], [9.84, 2.795, 18.334], [9.358, 5.669, 16.15], [3.229, 6.373, 21.904], [9.754, 8.041, 19.559], [5.624, 4.62, 23.914], [2.283, 7.994, 20.197], [8.433, 4.624, 23.868], [7.282, 1.158, 20.225], [10.209, 9.044, 15.115], [0.699, 2.874, 22.102], [1.506, -0.65, 18.701], [0.7, 6.373, 22.101], [10.877, 8.123, 23.914], [9.73, 6.372, 23.494], [9.782, 1.097, 20.342], [9.766, 4.704, 19.982], [8.404, 2.869, 19.815], [10.65, 6.101, 17.829], [3.97, 6.636, 19.884], [4.478, 2.87, 23.492], [8.479, -0.627, 21.909], [2.92, 6.606, 18.107], [8.435, 1.125, 23.869], [8.48, 6.372, 21.91], [3.271, -0.519, 19.756], [1.964, 4.461, 20.182], [7.066, 1.123, 22.394], [7.283, 8.092, 20.284], [8.074, 5.79, 17.798], [7.746, 4.892, 15.223], [3.229, -0.627, 21.905], [5.951, -0.627, 22.102], [9.732, -0.629, 23.492], [0.7, -0.627, 22.098], [1.814, 4.624, 22.388], [0.976, 7.893, 18.489], [5.626, 1.122, 23.918], [7.067, 8.122, 22.391], [8.332, -0.544, 19.74], [5.953, 6.372, 22.101], [9.729, 2.872, 23.495], [8.435, 8.125, 23.867], [8.588, 6.313, 19.724], [3.226, 2.873, 21.907], [10.876, 4.623, 23.916], [7.023, -0.525, 15.382], [5.795, 6.95, 18.874], [4.638, 8.272, 13.203], [8.43, 1.659, 16.683], [6.068, 9.179, 14.809], [4.534, 4.622, 19.583], [6.154, 4.854, 18.089], [9.796, 7.109, 14.906], [1.909, 2.56, 18.259], [5.682, 8.083, 14.07], [10.82, 8.658, 16.842], [9.203, 0.179, 18.053], [6.064, 8.307, 19.386], [7.092, 2.766, 18.017], [3.428, 5.504, 17.312], [1.966, 2.546, 15.923], [8.374, -0.635, 15.184], [2.661, 2.936, 17.142], [6.25, 2.05, 12.023], [0.592, 2.787, 15.824]]}, "run_times": ["melt and quench of 2 cells with the learned potential PET-MAD, 64 runs (164 atoms): 2,029 to 5,369 s each on 4 vCPUs (AMD EPYC, Intel Xeon).", "r²SCAN relaxation, 127 runs (164 atoms): 110 to 740 s each on 16 vCPUs (AMD EPYC, Intel Xeon).", "HSE06 single point, 4 runs (164 atoms): 589 to 679 s each on 16 vCPUs (AMD EPYC)."]}